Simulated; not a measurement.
{"formula": "Ga2SnGeS6", "space_group": "Fdd2", "property": "the band gap as a Kohn–Sham gap plus an explicit derivative discontinuity", "method": {"name": "the GLLB-SC potential, starting from the crystal as relaxed in r²SCAN+rVV10", "program": "GPAW 26.7.0", "run_in": "GLLB-SC", "in_general": "Kuisma and colleagues' potential (2010) models exact exchange, and jumps when an electron is added. It runs self-consistently on the ground state's structure, in any antiferromagnetic order, without spin–orbit coupling. Against measured gaps (Tran and Blaha's list, 2017), at measured cells, ours err by 0.35 eV without bias for 29 common s–p semiconductors. They average 0.8 eV too high for 19 wide-gap insulators, and 0.9 too low for four copper(I) compounds. GPAW gives the levels and the discontinuity, and our own scripts find the band edges. Any check in JDFTx uses pseudopotentials from an atomic solver of our own, since it can't read GPAW's files."}, "values": {"band_gap_in_GLLB-SC_in_eV": 2.35, "excess_of_the_least_direct_gap_over_the_band_gap_in_GLLB-SC_in_eV": 0.06}, "structure": {"cell": {"a": 7.167, "b": 45.27, "c": 11.646}, "sites": [["Ga", "16b", 0.0075, 0.1844, 0], ["Ga", "16b", 0.0268, 0.1336, 0.2306], ["Sn", "16b", 0.04, 0.3256, 0.0976], ["Ge", "8a", 0, 0, 0.3129], ["Ge", "8a", 0, 0, 0.8022], ["S", "16b", -0.0021, 0.0397, 0.2031], ["S", "16b", 0.0135, 0.3695, 0.924], ["S", "16b", -0.0049, 0.1441, 0.8933], ["S", "16b", 0.0074, 0.2544, 0.1773], ["S", "16b", 0.0172, 0.0392, 0.6861], ["S", "16b", 0.0923, 0.1809, 0.1857]], "relaxed_in": "r²SCAN+rVV10", "starting_structure": "a calculated one from the Materials Project"}, "notes_on_the_results": {"notes": ["Band gap in GLLB-SC, by GPAW, on the structure that r²SCAN+rVV10 gave: 2.35 eV, indirect, from a point near k = (0.29, 0, 0) to Γ. At their nearest, the two edges' k-points lie 0.25 Å⁻¹ apart. The least direct gap is 2.41 eV, at Γ. Here k is in the reciprocal axes of the conventional cell.", "The Kohn–Sham levels lie 1.71 eV apart, and the derivative discontinuity raises the empty ones by 0.64 eV.", "Band gap in r²SCAN+rVV10 itself, by our DFT code in the ground state: 1.51 eV, direct, at Γ."]}, "run_times": {"this_calculation": ["GPAW, GLLB-SC ground state and band-edge search (40 atoms, 15 k-points): 64 min on 16 vCPUs (AMD EPYC)."]}}